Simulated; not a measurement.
{"formula": "Cu3Al", "space_group": "Fm-3m", "property": "lattice thermal conductivity", "of": {"temperature_K": 600}, "method": {"name": "the phonons' Boltzmann equation by relaxation times, with three-phonon and isotope scattering but none by electrons, and wave-like tunnelling between branches, on forces from r²SCAN", "program": "The DFT code and phono3py 4.13, with our own scripts for the force constants", "known_error": "In our tests near 300 K, some in PBEsol, crystals that were too anharmonic for this method or had imaginary modes came out at 0.3 to 4 times the measured value."}, "notes": ["In r²SCAN the crystal has no gap, or one of under 0.1 eV. Heat that electrons carry, which is most of a good metal's, is left out, and so is their scattering of phonons. In our test, InAs, InSb and black phosphorus, whose calculated gaps are under 0.1 eV, came within 13% of their measured conductivities. Cu, TiC and θ-TaN came within 15% of the lattice's part in published calculations that have that scattering, but W was 4 times as high. Al was about 2 to 3.5 times as high as published even without it. TiN, HfN, TaC and NbC, which were checked for their high values, were 4 to 9 times as high as published lattice parts.", "An element's sites are numbered in the order in which the structure lists them.", "The supercells' electrons are smeared by 0.2 eV, which weakens any anomaly that comes from the Fermi surface.", "The remaining notes are on the crystal's structure and ground state.", "A real form can lie above another if it is made at high pressure or temperature. DFT can also misrank two forms, as r²SCAN puts rutile above anatase, and hcp Co above bcc."], "caution": "Some of these results are doubtful; see the notes after them.", "structure": {"cell": {"a": 5.782}, "sites": [["Cu", "4a", 0, 0, 0], ["Cu", "8c", 0.25, 0.25, 0.25], ["Al", "4b", 0.5, 0.5, 0.5]], "relaxed_in": "r²SCAN", "starting_structure": "a calculated one from the Materials Project"}, "values": {"conductivity_W_per_m_K": null}, "ground_state": {"method": "r²SCAN", "program": "dft", "energy_above_hull_meV_per_atom": 17, "magnetic_order": "none"}, "notes_on_the_results": {"notes": ["The conductivity isn't settled, since the fitted force constants give imaginary phonons, among them one of 0.5i cm⁻¹ at X (in the Brillouin zone of Fm-3m), moving the atoms mostly across the wavevector, with 89% of its kinetic energy on Cu (60% on Cu2 and 29% on Cu1) and 11% on Al, which may be the fit's error or a real instability.", "With the imaginary modes simply left out, phono3py gives 1.5 W/(m K) at 600 K, as a mean over directions. That is by relaxation times and tunnelling, and without four-phonon scattering. It may be far off, and counts as no value. In our test in DFT, five real crystals with modes of up to 110i cm⁻¹ came out at 0.3 to 1.9 times their measured conductivities.", "In its harmonic spectrum, by frozen waves, a mode at Γ or on the zone's boundary is too soft, beside the calculation's noise, to be sure of its frequency or that it's real.", "The remaining notes are on the crystal's structure and ground state.", "The crystal lies 17 meV per atom above another structure of this formula, one from the Materials Project in space group Pmmn."]}, "run_times": {"this_property": ["Drawing of randomly displaced supercells: 1 s on 4 vCPUs (AMD EPYC).", "r²SCAN single point, 70 runs: from 9 s (20 atoms, 72 k-points) to 56 s (32 atoms, 120 k-points) on 16 vCPUs (AMD EPYC), summing to 23 min.", "r²SCAN single point, 6 runs (16 atoms, 96 k-points): 34 to 38 s each on 4 vCPUs (AMD EPYC), summing to 3.6 min.", "phono3py, harmonic phonons, after a fit of force constants to given forces (4 atoms, 3,375 q-points): 7 s on 16 vCPUs (AMD EPYC).", "phono3py, phonon Boltzmann transport by relaxation times with three-phonon scattering, after a fit of force constants to given forces (4 atoms, 3,375 q-points): 65 s on 16 vCPUs (AMD EPYC).", "Together these used 6.7 vCPU-hours."]}}